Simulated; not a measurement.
{"formula": "Ga2TiF8", "space_group": "C2/m", "property": "point defect", "of": {"defect": "F vacancy", "site": ["F", "4i", 0.3608, 0, 0.4357]}, "method": {"name": "r²SCAN supercell at one k-point, searched from several starting structures in PBEsol, corrected for its size, and set against HSE06's band edges", "program": "VASP 6.6.1, with our DFT code for the band edges and the permittivity, and pydefect 0.10.1 for the correction", "known_error": "Seven anion vacancies' levels were 0.6 eV from measured ones on average; formation energies were 0.5 eV off for Schottky and Frenkel pairs, nearly all in halides, and a like calculation of neutral oxygen vacancies was 0.8 eV off."}, "notes": ["The remaining notes are on the crystal's structure and ground state.", "The gap of a halide in r²SCAN is typically 25 to 35% too narrow, by our tests."], "caution": "Some of these results are doubtful; see the notes after them.", "values": {"stable_charges": null, "transition_levels": null, "formation_energy_with_fermi_level_at_valence_band_top_eV": null, "formation_energy_with_fermi_level_in_mid_gap_eV": null}, "structure": {"cell": {"a": 8.352, "b": 6.84, "c": 5.113, "beta": 92.48}, "sites": [["Ga", "4i", 0.4449, 0, 0.7793], ["Ti", "2a", 0, 0, 0], ["F", "4i", 0.2053, 0, 0.8651], ["F", "4i", 0.3608, 0, 0.4357], ["F", "8j", 0.0646, 0.1972, 0.2375]], "relaxed_in": "r²SCAN", "starting_structure": "a calculated one from the Alexandria database"}, "ground_state": {"method": "r²SCAN", "program": "our DFT code", "energy_above_hull_meV_per_atom": 58, "magnetic_order": "none"}, "notes_on_the_results": {"notes": ["Charges from +3 to −1 were calculated, in a supercell of 66 atoms whose images lie 9.6 Å apart. There, at one mean-value k-point, away from Γ, VASP relaxed 17 defect structures with PBEsol, and then, with r²SCAN, the best at each charge that the defect held. A relaxation stops, often at its first step in the second functional, once it is predicted to gain under 4 meV more in the first or 8 meV in the second, and that gain is counted. One that runs out of steps may have up to 50 meV left. The size correction (after Kumagai and Oba) uses a static permittivity of 5 to 22 by axis. Of three sites it is on the one that is lowest at a charge of +1, by 0.49 and 0.56 eV in PBEsol. Its other charges were started only there, and on another site its levels may differ.", "The band edges are HSE06's, by our DFT code, 3.2 eV apart. Aligned by the mean electrostatic potential, HSE06's valence-band top lies 0.41 eV below r²SCAN's, and its conduction-band bottom 0.57 eV above r²SCAN's, whose gap is 2.22 eV with the supercell's settings. Unless it is said below, a deep level stays put while those edges move, so its depth changes by that edge's shift.", "The defect's levels aren't settled, since at a charge of +2 and 0 a run didn't finish or didn't settle, and at a charge of +3 the whole cell rearranged.", "The study goes on without counting those runs of the defect, so none of the numbers below is settled. That leaves no calculated state at a charge of +3, though one there may be stable. It may lie far lower, so any formation energy below may be far too high, and any charge beyond those that were calculated is a guess. As the Fermi level rises through the gap, the defect's charge goes from +2 to +1, then 0. (+2/+1) lies 0.75 eV above the valence-band top and 2.46 eV below the conduction-band bottom. (+1/0) lies 1.45 eV above the valence-band top and 1.75 eV below the conduction-band bottom: its electron traps itself on a single Ti (one with 6 F neighbours). That comes from the closed shell's own orbital, counted from the band edge, which avoids the self-interaction that spreads such a carrier. This level moves with that edge, so HSE06's shift is no part of its depth.", "At a charge of +1, its 2 nearest Ga (at first 1.86 to 2.00 Å away) move about 0.25 Å outwards. At a charge of +2, with one unpaired electron and 54% of the atoms' spin on two Ga, its 2 nearest Ga (at first 1.86 to 2.00 Å away) move about 0.25 Å outwards. At a charge of 0 the defect has the trapped electron. 90% of its orbital is on one Ti. The Ti's 6 bonds to F, of 1.86 to 1.95 Å, lengthen by between 0.02 and 0.10 Å.", "Formation energy, not settled: −0.46 eV with the Fermi level in mid-gap (−2.66 eV at the valence-band top and −0.46 eV at the conduction-band bottom), under the conditions of growth that favour the defect most, with a chemical potential, counted from the element at 0 K, of −3.87 eV for F, in equilibrium with elemental Ga and solid GaF₃ from the Materials Project. Where the energy is below zero, the defect would form until it had moved the Fermi level. These energies put the crystal 58 meV per atom above its competing phases of other formulas, so it is taken as level with them, which narrows the chemical potentials' range or fixes them.", "At a charge of 0 the defect can capture a hole from the valence-band top, which frees 1.45 eV. Its luminescence isn't settled, since its levels aren't, so these numbers are only for information. The atoms then move, by 2.0 amu^½ Å in mass-weighted distance, and give 1.05 eV to phonons, so the emission peaks at 0.40 eV. Of that relaxation, 0.45 eV is the correction for the cell's size, mostly for the ions' polarisation beyond it. The motion and its forces are only those within the cell. By the forces that set off that motion, the phonons' mean energy is 61 meV, and so the Huang–Rhys factor is 17. That makes the band 0.59 eV wide at half its height in the cold, and 0.65 eV at 300 K. The two states' parabolas cross 0.04 eV up, which is the classical barrier to capture without light. Any error in HSE06's gap passes into these energies.", "At a charge of +2 at least one starting structure didn't settle, or rearranged the whole cell, and is left out.", "These further numbers aren't settled. A state at a charge of +3 isn't counted, since the whole cell rearranged. If it is counted, then by r²SCAN's own states, at +3, +2, +1 and −1, without the trapped one, (+3/+1) lies 1.24 eV above the valence-band top."]}, "run_times": {"this_property": ["Our DFT code, r²SCAN single point (11 atoms, 72 k-points): 7 s on 4 vCPUs (Intel Xeon).", "Our DFT code, HSE06 single point with band energies (11 atoms, 75 k-points, bands at 2 k-points): 45 s on 16 vCPUs (AMD EPYC).", "Our DFT code, r²SCAN single point with band energies (11 atoms, 147 k-points, bands at 4 k-points): 14 s on 4 vCPUs (Intel Xeon).", "Our DFT code, r²SCAN DFPT Γ-point phonons, permittivity and Born charges with their ground state (11 atoms, 96 k-points, further k-points of its own for the field's response): 40 s on 16 vCPUs (Intel Xeon).", "pydefect, finite-size charge corrections, 25 runs: 2 to 3 s each on 4 vCPUs (Intel Xeon), summing to 51 s.", "Its runs, timed or not, include those on the perfect crystal, and any on an element, but not those behind its hull of competing phases."]}}